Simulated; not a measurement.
{"formula": "TaSbO4", "space_group": "Pc", "property": "effective masses", "method": {"name": "r²SCAN without spin–orbit coupling or phonons, as the bare bands' conductivity masses, averaged over each edge's carriers at 300 K", "program": "The DFT code and BoltzTraP2 26.3.1", "known_error": "In our tests against HSE06 with spin–orbit coupling, r²SCAN's mean masses were 8% off for the electrons of 12 semiconductors and 13% off for the holes of nine, which were mostly too light."}, "notes": ["A carrier's mass is the harmonic mean over directions.", "The distance to the next band is the least at one k-point, among the states within 0.1 eV of the edge.", "Spin–orbit coupling on its heavy atoms can change the masses markedly.", "Coordinates of k are in the reciprocal axes of the conventional cell.", "The remaining notes are on the crystal's structure and ground state.", "The gap in r²SCAN is typically 20 to 30% too narrow, by our tests."], "structure": {"cell": {"a": 5.293, "b": 5.596, "c": 5.6, "beta": 99.09}, "sites": [["Ta", "2a", 0, 0.1634, 0], ["Sb", "2a", 0.4673, 0.3035, 0.5584], ["O", "2a", 0.2261, 0.0996, 0.7226], ["O", "2a", 0.2417, 0.4117, 0.1067], ["O", "2a", 0.7229, 0.3657, 0.8637], ["O", "2a", 0.8423, 0.0967, 0.2799]], "relaxed_in": "r²SCAN", "starting_structure": "a calculated one from the Alexandria database"}, "values": {"electron_mass_mₑ": 1.3, "electron_masses_by_direction_mₑ": {"at 14° from [10−1]": 0.99, "at 11° from [101]": 1.1, "along b": 2.6}, "electron_density_of_states_mass_mₑ": 2.2, "effective_density_of_conduction_states_at_300_K_per_cm3": 8e+19, "conduction_bottom_at": "near k = (0.45, 0.5, 0.28)", "distance_to_the_next_conduction_band_eV": 0.34, "hole_mass_mₑ": 1.0, "hole_masses_by_direction_mₑ": {"at 10° from [10−1]": 0.57, "at 7° from [101]": 1.2, "along b": 3.4}, "hole_density_of_states_mass_mₑ": 1.3, "effective_density_of_valence_states_at_300_K_per_cm3": 3.7e+19, "valence_top_at": "zone-boundary point k = (0.5, 0.5, 0)", "distance_to_the_next_valence_band_eV": 0.72}, "ground_state": {"method": "r²SCAN", "program": "dft", "energy_above_hull_meV_per_atom": 94, "magnetic_order": "none"}, "notes_on_the_results": {"notes": ["The remaining notes are on the crystal's structure and ground state.", "The crystal lies 94 meV per atom above another structure of this formula, one from the Materials Project in space group Pnna."]}, "run_times": {"this_property": ["r²SCAN single point with band energies, 5 runs (12 atoms, 60 k-points): from 13 s (bands at 102 k-points) to 26 s (bands at 250 k-points) on 16 vCPUs (Intel Xeon), summing to 93 s.", "r²SCAN single point with band energies (12 atoms, 60 k-points, bands at 1 k-point): 5 s on 4 vCPUs (AMD EPYC).", "BoltzTraP2, band interpolation and Boltzmann transport (12 atoms, 3 bands, 594 irreducible k-points): 8 s on 4 vCPUs (AMD EPYC).", "Together these used 26 vCPU-minutes."]}}